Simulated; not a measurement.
{"formula": "Li2InSbBr6", "space_group": "R-3", "property": "orbital make-up of the electronic states", "method": {"name": "r²SCAN+rVV10, with Löwdin's projections of the states", "program": "our DFT code", "known_error": "In our tests on 61 crystals, our DFT code and VASP agreed within 0.05 eV on a centre and 1 point on a share nine times in ten, but another choice of orbitals often changes a share by 10 to 60% of itself, and typically moves a centre by 0.1 eV, or by 0.3 for an early metal's d and 0.7 for a metal's p."}, "notes": ["Our DFT code projects the states on free atoms' orbitals, made orthogonal by Löwdin's method, and our own script averages over energy, so counts and shares are approximate.", "A shell's centre is the mean energy of the middle 80% of its filled states, over all its element's atoms, and its marks are the means around their 10% and 90% points. Its count includes its share of the bonds, so a formally empty shell has one too.", "Energies are from the valence-band top, and states are counted down to −17 eV. A shell may have gaps between its marks, so its centre is a mean and needn't be a level. Weight in a distant band can pull a mark far out, and the centre too.", "The shares of the highest filled and the lowest empty state are means over any states that are degenerate with them. Those within 0.3 eV can differ, since a flatter band nearby can outweigh that state.", "The rest of the states lies in shells that aren't named, such as most elements' outer s, or in no orbital, as between the atoms. Most metals' empty p shells aren't projected on, so their neighbours' counts and shares take in part of that weight.", "These states are calculated without spin–orbit coupling, which would split Br 4p, In 5p and Sb 5p.", "The remaining notes are on the crystal's structure and ground state.", "The gap of a halide in r²SCAN+rVV10 is typically 25 to 35% too narrow, by our tests.", "With spin–orbit coupling a gap in r²SCAN+rVV10 is usually too narrow, so it needn't be nearer the real one than the gap without."], "values": {"filled_shells": {"In 5s": {"electrons_per_atom": 1.9, "centre_eV": -2.79, "lower_mark_eV": -5.2, "upper_mark_eV": -0.7}, "In 5p": {"electrons_per_atom": 0.8, "centre_eV": null, "lower_mark_eV": null, "upper_mark_eV": -2.2}, "Sb 5s": {"electrons_per_atom": 2.0, "centre_eV": -8.35, "lower_mark_eV": -11.9, "upper_mark_eV": -1.1}, "Sb 5p": {"electrons_per_atom": 2.1, "centre_eV": null, "lower_mark_eV": null, "upper_mark_eV": -3.4}, "Br 4p": {"electrons_per_atom": 5.5, "centre_eV": -2.91, "lower_mark_eV": -4.6, "upper_mark_eV": -1.7}}, "shares_within_0.3_eV_of_the_valence_band_top_percent": {"Br 4p": 57, "In 5s": 26, "Sb 5s": 12, "Sb 5p": 1, "In 5p": 1, "the rest": 2}, "shares_within_0.3_eV_of_the_conduction_band_bottom_percent": {"Sb 5p": 46, "In 5p": 26, "Br 4p": 18, "the rest": 9}, "shares_of_the_highest_filled_state_percent": {"Br 4p": 59, "In 5s": 27, "Sb 5s": 13, "the rest": 1}, "shares_of_the_lowest_empty_state_percent": {"Sb 5p": 45, "In 5p": 31, "Br 4p": 15, "the rest": 9}}, "structure": {"cell": {"a": 6.868, "c": 23.082}, "sites": [["Li", "6c", 0, 0, 0.169], ["In", "3a", 0, 0, 0], ["Sb", "3b", 0, 0, 0.5], ["Br", "18f", -0.0048, 0.3369, 0.5679]], "relaxed_in": "r²SCAN+rVV10", "starting_structure": "a calculated one from the Alexandria database"}, "ground_state": {"method": "r²SCAN+rVV10", "program": "our DFT code", "energy_above_hull_meV_per_atom": 110, "magnetic_order": "none"}, "notes_on_the_results": {"notes": ["Part of In 5p lies far down, among the s bands, which pull its lower mark down to −15.2 eV, and can pull its centre too, which comes out at −5.41 eV, so neither is given as a value.", "Part of Sb 5p lies far down, among the s bands, which pull its lower mark down to −13.1 eV, and can pull its centre too, which comes out at −5.25 eV, so neither is given as a value."]}, "run_times": {"this_property": ["Our DFT code, r²SCAN+rVV10 single point with density of states (10 atoms, 5×5×5 k-mesh, 10×10×10 k-mesh for the density of states): 21 s on 16 vCPUs (Intel Xeon)."]}}